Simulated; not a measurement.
{"formula": "CuInSe2", "space_group": "I-42d", "property": "the elastic constants, and the bulk, shear and Young's moduli", "method": {"name": "small strains, starting from the crystal as relaxed in optB88-vdW", "program": "VASP 6.6.1", "run_in": "optB88-vdW", "as_run": ["VASP strained the relaxed crystal, in optB88-vdW."], "in_general": "The cell is strained slightly along each independent direction, its atoms are relaxed, and the elastic constants are read from the stresses, in the ground state's own method and magnetic order. The moduli are Hill's means for a dense polycrystal at 0 K. They say how a perfect crystal gives at first, and nothing of when it yields or breaks. Our DFT code, VASP or ABINIT gives the forces and stresses, and our own scripts fit the constants to them. Outside our DFT code they also relax the atoms, and they correct VASP's stress for its cutoff."}, "notes": ["VASP strained the relaxed crystal, in optB88-vdW."], "structure": {"cell": {"a": 5.862, "c": 11.804}, "sites": [["Cu", "4a", 0, 0, 0], ["In", "4b", 0, 0, 0.5], ["Se", "8d", 0.2185, 0.25, 0.125]], "relaxed_in": "optB88-vdW", "starting_structure": "a measured one from the Crystallography Open Database"}, "values": {"bulk_modulus_in_GPa": 55, "shear_modulus_in_GPa": 20, "Young's_modulus_in_GPa": 54}, "notes_on_the_results": {"notes": ["Elastic constants in GPa (atoms relaxed under strains of about 2%, x along a and y in the plane of a and b): C₁₁ = 70.5, C₁₂ = 47.3, C₁₃ = 47.3, C₃₃ = 71.4, C₄₄ = 28.7, C₆₆ = 28.8.", "A polycrystal, by Hill's mean: bulk modulus 55.1 GPa, shear modulus 20.1 GPa, Young's modulus 53.7 GPa, Poisson's ratio 0.34."]}, "run_times": {"this_calculation": ["The learned potential PET-OMat, finite-difference Hessian to precondition DFT's relaxation, 4 runs (8 atoms): 10 to 16 s each on 4 vCPUs (AMD EPYC), summing to 57 s.", "VASP, optB88-vdW relaxation in a fixed cell for the elastic constants, 4 runs (8 atoms, 12×12×12 k-mesh): from 9.7 min (2 steps) to 46 min (3 steps) on 16 vCPUs, summing to 1.7 h.", "Together these used 27 vCPU-hours."]}}